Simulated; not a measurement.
{"formula": "La2SnO2S3", "space_group": "Pnma", "property": "lattice thermal conductivity", "of": {"temperature_K": 600}, "method": {"name": "the phonons' Boltzmann equation with three-phonon, four-phonon and isotope scattering, and wave-like tunnelling between branches, on forces from r²SCAN", "program": "The DFT code, phono3py 4.13 and FourPhonon 1.3, with our own scripts for the force constants", "known_error": "In our tests near 300 K, some in PBEsol, crystals that were too anharmonic for this method or had imaginary modes came out at 0.3 to 4 times the measured value."}, "notes": ["The crystal is taken as perfectly ordered, and any mixing of its elements on one kind of site, as in a solid solution, would usually lower the conductivity, and greatly if their masses differ widely.", "An element's sites are numbered in the order in which the structure lists them.", "Wavevectors q are in the reciprocal axes of the conventional cell.", "The values leave out spin–orbit coupling.", "The remaining notes are on the crystal's structure and ground state.", "The gap in r²SCAN is typically 20 to 30% too narrow, by our tests."], "caution": "Some of these results are doubtful; see the notes after them.", "values": {"conductivity_W_per_m_K": null}, "structure": {"cell": {"a": 5.895, "b": 19.171, "c": 5.882}, "sites": [["La", "8d", 0.2479, 0.063, 0.0019], ["Sn", "4c", 0.3462, 0.25, 0.4294], ["O", "8d", 0.0007, 0.0004, 0.7487], ["S", "4c", 0.2573, 0.25, 0.0186], ["S", "8d", 0.2437, 0.1339, 0.5128]], "relaxed_in": "r²SCAN", "starting_structure": "a calculated one from the Materials Project"}, "ground_state": {"method": "r²SCAN", "program": "dft", "energy_above_hull_meV_per_atom": 0, "magnetic_order": "none"}, "notes_on_the_results": {"notes": ["The conductivity isn't settled, since at 600 K the calculated widths of its phonons are on average 9.6% of their frequencies, and we trust this perturbation theory only up to 8%. Without four-phonon scattering, whose calculated rates are unsure once they are so high, the mean width would be 4.0%. The fitted force constants give no imaginary phonon.", "The solution itself came to 1.08 W/(m K), as a mean over directions. That and the figures below may be far off, and count as no values. In our tests, crystals that were too anharmonic mostly came out at 0.4 to 0.9 times their measured conductivities, but CuI at 4 times. The force constants were fitted to the forces in 46 randomly displaced supercells, with Born charges found by perturbation theory with r²SCAN.", "By direction, the solution came to 1.29 W/(m K) along a, 0.68 along b and 1.27 along c.", "The heat capacity is 1.93 MJ/(m³ K). In displacements as large as classical thermal motion's, the cubic forces are 24% of the harmonic ones. The strongest bonds set that figure, which says little of a loosely held atom. Over all the modes, most of which carry little heat, the phonons' widths are on average 9.6% of their frequencies, and would be 4.0% without four-phonon scattering. Four-phonon collisions make 24% of the scattering of those that carry the heat.", "Half of the heat is carried by phonons below 47 cm⁻¹, and nine tenths below 353, in a spectrum that reaches 518 and whose widest gap runs from 203 to 252. Half is carried by free paths of over 6.1 nm, in modes that hold 0.86% of the heat capacity. Half is carried by phonons that are faster than 2.4 km/s, and half by those that live longer than 2.7 ps. These medians follow whichever modes still carry the heat, so more scattering can raise them.", "By frequency, in steps of 50 cm⁻¹ from zero, the shares of the heat are 54, 10, 6, 4, 0, 5, 10, 4 and 1%, with 4% above 450. By branch, counted from the lowest at each wavevector, the first 6 carry 15, 20, 9, 4, 6 and 1%, and the other 90 together 44%.", "These are the 8 modes with the largest shares of the heat on this mesh of 147 wavevectors, each with its number of equivalent wavevectors, its frequency, speed and lifetime, and their joint share: branch 2 at q = (0, 0, 1/7), ×2, 21 cm⁻¹, 2.4 km/s, 41 ps, 5.6%; branch 1 at q = (1/7, 0, 0), ×2, 20 cm⁻¹, 2.5 km/s, 31 ps, 4.4%; branch 3 at q = (0, 0, 1/7), ×2, 37 cm⁻¹, 4.0 km/s, 10 ps, 3.7%; branch 5 at q = (1/7, 1/3, 0), ×4, 47 cm⁻¹, 4.2 km/s, 4.6 ps, 2.9%; branch 2 at q = (0, 1/3, 1/7), ×4, 26 cm⁻¹, 2.5 km/s, 13 ps, 2.9%; branch 1 at q = (1/7, 1/3, 0), ×4, 25 cm⁻¹, 2.4 km/s, 12 ps, 2.5%; branch 2 at q = (0, 1/3, 0), ×2, 15 cm⁻¹, 2.6 km/s, 24 ps, 2.4%; branch 2 at q = (1/7, 1/3, 1/7), ×8, 36 cm⁻¹, 2.5 km/s, 5.5 ps, 2.1%. The modes nearest Γ also stand for the longer waves that the mesh misses, so their shares, and those of the lowest frequencies, depend on the mesh. The four-phonon rates are sampled at random, so the lifetime and share of a mode that is scattered mostly that way can be far off.", "It would be 42% higher without four-phonon scattering, 1% higher with one isotope of each element, and 1% lower by relaxation times, which treat every collision as resisting the flow. Tunnelling between modes gives 28% of it, or 0.31 W/(m K), which is left out of the shares of the heat above. Our own correction for the longest sound waves, which phono3py's mesh samples poorly, gives 12% of the conductivity. In grains of 100 nm, whose walls scatter every phonon, it is 0.96 W/(m K), or 89% as much. Of the heat in those grains, tunnelling aside, half is carried below 68 cm⁻¹ and nine tenths below 362, and the lowest three branches carry 37%. With the bulk crystal's tunnelling, the conductivity within such a grain is 1.17 W/(m K) along a, 0.60 along b and 1.11 along c. Tunnelling isn't calculated again for the mean values without four-phonon scattering, with one isotope of each element and in grains, but is held at 0.31 W/(m K).", "By the fitted force constants, the lowest optical mode at Γ is 34 cm⁻¹, moving the atoms mostly along c, with 79% of its kinetic energy on La and 13% on S; and the lowest mode of the waves that double the cell, at q = (0, 1/2, 0), is 21 cm⁻¹, moving the atoms mostly along c, with 58% of its kinetic energy on La, 19% on Sn and 17% on S (11% on S2). Under 40 cm⁻¹ the fit can be off by tens of cm⁻¹, and can hide a weak instability.", "At 600 K its phonons are strongly damped. Heat then also shifts their frequencies, which is left out, and can change the value by a third or more.", "A separate calculation of its harmonic spectrum, by frozen waves, found no imaginary mode at its own wavevectors."]}, "run_times": {"this_property": ["Drawing of randomly displaced supercells: 3 s on 4 vCPUs (AMD EPYC).", "r²SCAN single point, 50 runs: from 12 s (96 atoms, 2 k-points) to 59 s (160 atoms, 3 k-points) on 16 vCPUs (AMD EPYC), summing to 26 min.", "r²SCAN DFPT permittivity and Born charges with their ground state (32 atoms, 24 k-points, further k-points of its own for the field's response): 76 s on 16 vCPUs (AMD EPYC).", "phono3py and FourPhonon, phonon Boltzmann transport with three-phonon scattering and randomly sampled four-phonon processes, after a fit of force constants to given forces (32 atoms, 147 three-phonon q-points): 7.4 min on 16 vCPUs (AMD EPYC).", "Together these used 9.2 vCPU-hours."]}}